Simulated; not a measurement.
{"formula": "ZnMn2Te4", "space_group": "Fd-3m", "property": "magnetic ground state among collinear orders", "method": {"name": "r²SCAN+rVV10", "program": "dft", "known_error": "On metals of V to Ni other than oxides and halides in our tests, it told rightly whether a magnet has a net moment or is an antiferromagnet in 82 of 96, made strong magnets' net moments 14% too large on average, and gave moments to 13 of 22 that have no magnetic order. Its competing phases and elements may have used one too. Put on one zero, their energies agreed within 0.13 meV per atom in nine of ten, but about one magnetic run in fifty ended in another state."}, "notes": ["The moments are spins alone, and a site's is that within a sphere whose radius is about 0.4 of its atom's shortest bond.", "The values with spin–orbit coupling rest on a further run, with no atom moved and the spins started along c. All the others leave it out.", "The polarisation is averaged over about 0.1 eV.", "Moments that are too large can reverse the polarisation's sign, as they do in iron.", "r²SCAN+rVV10 can give a metal moments that are too large, or that the real one lacks, and can choose the wrong order."], "caution": "Some of these results are doubtful; see the notes after them.", "values": {"magnetic_order": "ferromagnetic", "kind_of_order_is_decided_in_this_method": true, "net_moment_μB_per_formula_unit": 8.0, "magnetisation_T": 0.5, "site_moments_μB": {"Zn": 0.04, "Mn": 4.1, "Te": -0.1}, "spin_polarisation_at_fermi_level_percent": 99, "with_spin_orbit": {"sizes_of_spin_moments_μB": {"Mn": 4.1}, "net_spin_moment_μB_per_formula_unit": 8.05}, "without_it_on_the_same_k_points": {"sizes_of_spin_moments_μB": {"Mn": 4.1}, "net_spin_moment_μB_per_formula_unit": 7.99}, "list_of_orders": [{"order": "parallel spins", "energy_meV_per_magnetic_atom": 0}, {"order": "spins opposed in 1/4 of the Mn–Mn pairs at 4.05 Å and half at 7.02 Å", "energy_meV_per_magnetic_atom": 69}, {"order": "spins opposed in 2/3 of the Mn–Mn pairs at 4.05 Å and 2/3 at 7.02 Å", "energy_meV_per_magnetic_atom": 92}, {"order": "spins opposed in 1/3 of the Mn–Mn pairs at 4.05 Å and 2/3 at 7.02 Å", "energy_meV_per_magnetic_atom": 93}]}, "structure": {"origin_choice": 2, "cell": {"a": 11.463}, "sites": [["Zn", "8a", 0.125, 0.125, 0.125], ["Mn", "16d", 0.5, 0.5, 0.5], ["Te", "32e", 0.2571, 0.2571, 0.2571]], "relaxed_in": "r²SCAN+rVV10", "starting_structure": "a calculated one from the Materials Project"}, "ground_state": {"method": "r²SCAN+rVV10", "program": "dft", "energy_above_hull_meV_per_atom": 38}, "notes_on_the_results": {"notes": ["By their coarse meshes of k-points, the list's energies can be several meV off.", "This is the lowest state found from five collinear starts. The list's distances and energies, per Mn, are from rougher runs with fewer k-points, on the structure relaxed from parallel spins. With the two compared states relaxed and with the full k-points, the best other state lies 68 meV per Mn higher. The list leaves out further states, from +126 up.", "The Mn ions lie on a symmetry axis and, by a rough count from the net moment, may have their d level partly filled, and no run started from a Jahn–Teller distortion that alternates from ion to ion. So r²SCAN+rVV10 could have missed a gap that needs such a distortion, or an order of the orbitals or charges.", "The minority spin has a gap of 0.12 eV, with the Fermi level within 0.05 eV of its upper edge."]}}